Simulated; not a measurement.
{"formula": "C16H20N2O6", "space_group": "P-1", "property": "Bader charges", "method": {"name": "r²SCAN+rVV10, with Bader's analysis of the density", "program": "our DFT code", "known_error": "In our tests on over 100 crystals, our DFT code's and VASP's mean charges of an element differed by 0.01 e in the median, and by about 0.3 e at most, in perchlorates, where our DFT code's match a calculation with all the electrons."}, "notes": ["Sites are numbered by element in the order of the structure's list, and are given only where an element's atoms differ by 0.05 e or more.", "A Bader charge is not an oxidation state: in a salt it's usually smaller, and in an alloy it also counts how the atoms share the space.", "Our own script averages the atoms' charges, and gives any maximum of the density on a bond between two like atoms of a non-metal or metalloid to those atoms.", "The remaining notes are on the crystal's structure and ground state.", "In a crystal of molecules, the gap in r²SCAN+rVV10 was typically 35 to 45% narrower than by G₀W₀ in our tests."], "values": {"mean_charges_e": {"C": 0.31, "H": 0.14, "O": -1.06, "N": -0.75}, "charges_of_unlike_sites_e": {"C1": 0.42, "C2": 0.0, "C3": 0.41, "C4": 0.0, "C5": 0.01, "C6": 1.67, "C7": -0.04, "C8": 0.02, "H1": 0.15, "H2": 0.1, "H3": 0.04, "H4": 0.16, "H5": 0.13, "H6": 0.05, "H7": 0.65, "H8": 0.04, "H9": 0.08, "H10": 0.06, "O1": -1.26, "O2": -0.69, "O3": -1.24}, "mean_basin_volumes_Å3": {"C": 9.3, "H": 5.7, "O": 16.8, "N": 9.7}}, "structure": {"cell": {"a": 7.05, "b": 6.965, "c": 9.106, "alpha": 72.63, "beta": 86.67, "gamma": 65.66}, "sites": [["C", "2i", 0.0186, 0.3545, 0.2642], ["C", "2i", 0.0394, 0.75, 0.427], ["C", "2i", 0.1517, 0.1453, 0.52], ["C", "2i", 0.174, 0.54, 0.6864], ["C", "2i", 0.2078, 0.5887, 0.5296], ["C", "2i", 0.2605, 0.9615, 0.0129], ["C", "2i", 0.2984, 0.7988, 0.9261], ["C", "2i", 0.4165, 0.4677, 0.4768], ["H", "2i", 0.0562, 0.3854, 0.1451], ["H", "2i", 0.0537, 0.7911, 0.3034], ["H", "2i", 0.1737, 0.8626, 0.8369], ["H", "2i", 0.2912, 0.0226, 0.5916], ["H", "2i", 0.2969, 0.4131, 0.772], ["H", "2i", 0.3084, 0.6415, 1.0041], ["H", "2i", 0.3546, 0.9816, 0.2045], ["H", "2i", 0.4054, 0.5029, 0.3516], ["H", "2i", 0.4468, 0.771, 0.8726], ["H", "2i", 0.4664, 0.2893, 0.5289], ["O", "2i", 0.1409, 0.1564, 0.9663], ["O", "2i", 0.3629, 0.1017, 0.3181], ["O", "2i", 0.3748, 0.8699, 0.1465], ["N", "2i", 0.1786, 0.1987, 0.367]], "relaxed_in": "r²SCAN+rVV10", "starting_structure": "a measured one from the Crystallography Open Database"}, "ground_state": {"method": "r²SCAN+rVV10", "program": "our DFT code", "energy_above_hull_meV_per_atom": 234, "magnetic_order": "none"}, "run_times": {"this_property": ["Our DFT code, r²SCAN+rVV10 single point with Bader charges (44 atoms, 120 k-points): 40 s on 16 vCPUs (Intel Xeon)."]}}